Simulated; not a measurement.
{"fragment": "CH3CCH2", "formula": "C3H5", "face": "Cu(111)", "about": "Part of a network of reactions for the thermal atomic layer deposition of Cu on itself. The slab was cut from the crystal at rev-vdW-DF2's lattice (a = 3.608 Å), and is 6.2 Å thick, with its lowest 50% of atoms held. In rev-vdW-DF2's tests of this slab with Cl, CO and an adatom, a finer k-mesh than the energies' moved an energy of adsorption by up to 0.02 eV (1.4%), a wider cell (where the site was the same) by 0.03 eV (2.2%), and more held layers by 0.04 eV (3.0%), where the percentages are of those energies' mean size.", "method": "Plane-wave PAW DFT. rev-vdW-DF2 made the structures and vibrations, from starts that learned potentials proposed, and r²SCAN+rVV10, optB88-vdW and RPBE are single points on those structures. optB88-vdW is close kin to rev-vdW-DF2, so their agreement shows little, and RPBE has no dispersion, so it binds large fragments too weakly. A star marks what is adsorbed. Each fragment is alone in its cell on a clean face, where a film that grows is crowded and rough. Energies are electronic, with no zero-point energy unless they say so. The slab is Cu64, with its lowest 32 atoms held, in a cell of 0.90 nm² by 22.5 Å, with a dipole correction. Its k-mesh is 2×2 shifted for structures and 4×4 shifted for energies, which are extrapolated from a Gaussian smearing of 0.2 eV. Each energy had a search for lower electronic states. rev-vdW-DF2's also tested for a magnet, and the other methods have spin only where it found one. Free molecules and solids were relaxed in rev-vdW-DF2 too, in cells and meshes of their own, and each method has one cutoff for them and the slab. Atoms count as bonded within 1.22 times the sum of their covalent radii plus 0.1 Å, and hollows of different stacking aren't told apart. Wavenumbers are with the slab held still, so by the reduced mass the stretch of a bond to one of its atoms is too low, by up to about half where that atom is much the lighter.", "search": "The learned potential PET-MAD relaxed 112 starts, which were made by docking it at random sites. It then tried 64 changes to the lowest. Another learned potential relaxed 144 more starts. DFT relaxed 4 of the proposed structures.", "known_errors": ["Against 9 binding energies of H, O and small molecules on Ru, Rh and Ir, derived from measurements, the mean absolute error was 0.33 eV (29% of the mean size) in rev-vdW-DF2, 0.49 (43%) in r²SCAN+rVV10, 0.33 (29%) in optB88-vdW and 0.29 (25%) in RPBE. In rev-vdW-DF2, all of them were too strong. RPBE's error is mostly that of NH₃ and two alkanes, which it binds too weakly or not at all. In rev-vdW-DF2, 7 differences between them of over 0.2 eV (0.61 on average) were 25% off, and 100% had the right sign. So rev-vdW-DF2 missed our pass mark (0.2 eV and 25%, with differences under 50% off and 85% right in sign). Trends between faces are barely tested. No measured case had a halogen, a precursor or a large ligand, or was on Mo or a compound.", "A random 75 early fragments were searched again, about three times as hard and from another seed. In rev-vdW-DF2 that found a state over 0.1 eV lower (3% of a mean formation energy) in 6 of them, by at most 0.8 eV. The larger ones among them had had about 50 to 65 starts on PET-MAD, where later ones have 112."], "formation_energy_eV": {"reaction": "3 CH4(g) → CH3CCH2* + 3.5 H2(g)", "rev-vdW-DF2": 3.41, "r²SCAN+rVV10": 3.5, "optB88-vdW": 3.39, "RPBE": 4.48, "range": "1.09 eV, 29% of their mean size (0.11 eV without RPBE)", "signs": "agree"}, "in_rev-vdW-DF2": {"bonded": "C to 1 Cu; C to 2 Cu", "bonds_to_the_slab_Å": {"C1–Cu(s)": [2.32], "C4–Cu(s)": [1.99, 2.19]}, "own_bonds_Å": {"C1–H2": 1.1, "C1–H3": 1.1, "C1–C4": 1.38, "C4–C5": 1.52, "C5–H6": 1.11, "C5–H7": 1.1, "C5–H8": 1.1}, "bader_charge_e": -0.34, "bader_charges_e": {"C1": -0.13, "H2": 0.01, "H3": 0.03, "C4": -0.27, "C5": 0.01, "H6": -0.01, "H7": 0.01, "H8": 0.03}, "work_function_eV": {"clean": 5.02, "with_it": 4.47}, "d_band_centre_of_the_bonded_atoms_when_clean_eV": -2.44, "largest_move_of_a_slab_atom_Å": 0.16, "wavenumbers_cm-1": "75 83 111 156 205 232 328 497 615 857 891 961 989 1104 1328 1345 1396 1411 1481 2837 2922 2924 2970 2998", "poses_and_their_eV_above_it_on_the_structures_mesh": [["C to 1 Cu; C to 2 Cu", 0.0], ["C to 2 Cu", 0.02]], "structure_Å": "C1 0.00 0.00 2.27; H2 0.90 -0.55 1.96; H3 0.15 0.64 3.15; C4 -1.27 -0.25 1.79; C5 -2.40 0.25 2.65; H6 -3.24 0.73 2.10; H7 -2.06 0.96 3.42; H8 -2.86 -0.62 3.16; Cu(s) -0.34 0.89 0.16; Cu(s) -1.63 -1.35 0.16"}, "run_times": ["a search for a fragment's poses with the learned potential PET-MAD (72 atoms): 1,314 s on 16 vCPUs (Intel Xeon).", "relaxations with a learned potential, and not DFT (72 atoms): 20 s on one shared H100.", "rev-vdW-DF2 relaxation of a slab, 5 runs (64 to 72 atoms): 33 to 503 s each on 16 vCPUs (AMD EPYC, Intel Xeon).", "rev-vdW-DF2 single point on a slab, with a search for lower electronic states, 3 runs (64 to 72 atoms): 61 to 635 s each on 16 vCPUs (AMD EPYC, Intel Xeon).", "r²SCAN+rVV10 single point on a slab, with a search for lower electronic states, 2 runs (64 to 72 atoms): 156 to 193 s each on 16 vCPUs (AMD EPYC).", "optB88-vdW single point on a slab, with a search for lower electronic states, 2 runs (64 to 72 atoms): 51 to 53 s each on 16 vCPUs (AMD EPYC).", "RPBE single point on a slab, with a search for lower electronic states, 2 runs (64 to 72 atoms): 42 to 47 s each on 16 vCPUs (AMD EPYC).", "rev-vdW-DF2 force constants of an adsorbate by finite differences in the DFT code, 2 runs (72 atoms): 264 to 307 s each on 16 vCPUs (AMD EPYC)."]}